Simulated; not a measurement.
{"formula": "SiO2", "space_group": "Imma", "property": "refractive index and optical absorption", "method": {"name": "r²SCAN by independent particles, moved to HSE06's gap, without excitons, local fields, phonons or spin–orbit coupling", "program": "dft", "known_error": "In our tests on 54 crystals with direct gaps over 1.2 eV, it missed the refractive index measured below the gap by 3% on average, while Abbe numbers were about a quarter too high, and absorption near the edge was often only half the measured."}, "notes": ["The onsets share the error of HSE06's gap. In our tests on 19 crystals other than halides to which it gave over 6 eV, HSE06 missed the measured gap, mostly an edge of absorption, by 0.65 eV on average, and was usually too narrow.", "The remaining notes are on the crystal's structure and ground state.", "A crystal with this formula and space group has been made, but this one began from another, predicted structure, and needn't have the same arrangement of atoms.", "The gap in r²SCAN is typically 20 to 30% too narrow, by our tests."], "caution": "The crystal's structure or ground state is in some doubt; see the notes after the results.", "values": {"refractive_index_at_long_wavelengths": 1.38, "electronic_permittivity": 1.89, "refractive_index_at_589_nm": 1.38, "birefringence_at_long_wavelengths": 0.001, "birefringence_at_589_nm": 0.001, "abbe_number": 87, "onset_of_direct_absorption_at_1_per_μm_eV": 9.13, "onset_above_band_gap_eV": 1.96, "onset_of_direct_absorption_at_10_per_μm_eV": 9.5, "direct_absorption_at_589_nm_per_μm": 0, "efficiency_of_an_ideal_solar_cell_0.5_μm_thick_by_direct_absorption_percent": 0.0}, "measured": ["Measured on SiO2 (α-quartz, P3121): electronic permittivity 2.4.", "Measured on SiO2 (amorphous): electronic permittivity 2.13 (293 K, square of refractive index).", "Measured on SiO2 (tridymite): refractive index 1.47 (average).", "Measured on SiO2 (quartz, P3121): refractive index 1.544 (optical frequencies).", "Measured on SiO2 (amorphous, fused quartz): refractive index 1.46 (visible).", "Measured on SiO2 (quartz, P3121): size of the birefringence 0.00891 (single crystal, at 750 nm).", "Measured on SiO2 (quartz, P3121): size of the birefringence 0.00918 (single crystal, at 550 nm).", "Measured on SiO2 (phase not stated): size of the birefringence 0.009."], "structure": {"cell": {"a": 5.247, "b": 9.526, "c": 8.895}, "sites": [["Si", "8h", 0, 0.084, 0.1555], ["O", "4a", 0, 0, 0], ["O", "4e", 0, 0.25, 0.1207], ["O", "8g", 0.25, 0.0416, 0.25]], "relaxed_in": "r²SCAN", "starting_structure": "a calculated one from the Materials Project"}, "ground_state": {"method": "r²SCAN", "program": "dft", "energy_above_hull_meV_per_atom": 21, "magnetic_order": "none"}, "notes_on_the_results": {"notes": ["Every transition is moved up by 0.99 eV, which makes the least direct gap 7.17 eV, as in HSE06. That is also its band gap.", "The transition across r²SCAN's least direct gap, at Γ, is forbidden or nearly so: its Kane energy 2|p|²/m is under 0.01 eV. The first transition at that point whose mean Kane energy is 1 eV or more lies 2.10 eV higher.", "Direct absorption that is under 1 per μm, but can still matter in a thick piece, begins at the least direct gap of 7.17 eV.", "Some polarisation reaches 1 per μm at 8.95 eV, and at 9.27 eV all of them do, a spread of 0.32 eV. By axis, it is first reached at 8.95 eV along a, 9.16 eV along b and 9.27 eV along c.", "Up to 14 eV, the mean ε₂, smoothed by 0.1 eV, has a peak of 2.2 at 11.8 eV.", "The remaining notes are on the crystal's structure and ground state.", "The crystal lies 21 meV per atom above another structure of this formula, a measured one (COD 9005017) in space group P3_221."]}, "run_times": {"this_property": ["HSE06 single point (12 atoms, 32 k-points): 9 s on 16 vCPUs (Intel Xeon).", "r²SCAN single point with independent-particle optics (12 atoms, 96 k-points, 48-point k-mesh for the optics, 80 bands, k·p interpolation between the k-points): 61 s on 4 vCPUs (Intel Xeon).", "r²SCAN single point with independent-particle optics (12 atoms, 96 k-points, 1 k-point for the optics, 30 empty bands): 21 s on 4 vCPUs (Intel Xeon).", "Together these used 7.9 vCPU-minutes."]}}